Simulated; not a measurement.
{"formula": "Ti8O15", "space_group": "P1", "property": "refractive index and optical absorption", "method": {"name": "r²SCAN+U by independent particles, moved to HSE06's gap, without excitons, local fields, phonons or spin–orbit coupling", "program": "dft", "known_error": "We have no test on magnets, and in our tests on 54 other crystals with direct gaps over 1.2 eV, it missed the refractive index measured below the gap by 3% on average."}, "notes": ["HSE06 can hold up moments and open a false gap in a compound that is really a metal, as many with one d electron or a mixed valence are.", "The onsets share the error of HSE06's gap. In our tests on seven magnetic oxides of Ti or V, HSE06's gap was 0.9 to 2.2 eV wider than the measured one.", "Coordinates of k are in the reciprocal axes of the conventional cell.", "The remaining notes are on the crystal's structure and ground state.", "r²SCAN+U can choose the wrong magnetic order, or give one to a crystal that really has none.", "A U can give moments to a compound with one d electron that really has none, as it does the metal SrVO₃, and VO₂, whose ions really pair.", "With a U, an order of the d orbitals can distort a crystal far more than it really does."], "caution": "Some of these results are doubtful; see the notes after them.", "structure": {"cell": {"a": 5.552, "b": 7.137, "c": 13.462, "alpha": 100.9, "beta": 96.44, "gamma": 108.39}, "sites": [["Ti", "1a", 0, 0, 0], ["Ti", "1a", 0.0015, 0.4931, 0.9955], ["Ti", "1a", 0.0241, 0.128, 0.6143], ["Ti", "1a", 0.0391, 0.632, 0.6126], ["Ti", "1a", 0.087, 0.2581, 0.2276], ["Ti", "1a", 0.0903, 0.7544, 0.2246], ["Ti", "1a", 0.3439, 0.2128, 0.8686], ["Ti", "1a", 0.3518, 0.7226, 0.8676], ["Ti", "1a", 0.3688, 0.3347, 0.4853], ["Ti", "1a", 0.3853, 0.846, 0.4844], ["Ti", "1a", 0.6289, 0.3081, 0.1317], ["Ti", "1a", 0.6385, 0.8076, 0.1267], ["Ti", "1a", 0.6861, 0.4284, 0.7415], ["Ti", "1a", 0.6932, 0.9263, 0.743], ["Ti", "1a", 0.7183, 0.5571, 0.3597], ["Ti", "1a", 0.7216, 0.0554, 0.3549], ["O", "1a", 0.012, 0.1737, 0.4696], ["O", "1a", 0.0504, 0.4799, 0.1498], ["O", "1a", 0.0674, 0.1035, 0.7526], ["O", "1a", 0.078, 0.7028, 0.3551], ["O", "1a", 0.1013, 0.2699, 0.9566], ["O", "1a", 0.1277, 0.8872, 0.5681], ["O", "1a", 0.2629, 0.9638, 0.9147], ["O", "1a", 0.2751, 0.5843, 0.5241], ["O", "1a", 0.2915, 0.1724, 0.1242], ["O", "1a", 0.3176, 0.7456, 0.7308], ["O", "1a", 0.355, 0.3794, 0.3419], ["O", "1a", 0.371, 0.6821, 0.0173], ["O", "1a", 0.3942, 0.308, 0.6234], ["O", "1a", 0.4351, 0.8842, 0.2261], ["O", "1a", 0.4497, 0.4758, 0.8315], ["O", "1a", 0.4509, 0.093, 0.4377], ["O", "1a", 0.596, 0.1724, 0.7863], ["O", "1a", 0.6177, 0.7848, 0.3957], ["O", "1a", 0.6445, 0.35, 0.9974], ["O", "1a", 0.6639, 0.5845, 0.2007], ["O", "1a", 0.6695, 0.9621, 0.5964], ["O", "1a", 0.7087, 0.8839, 0.8898], ["O", "1a", 0.7396, 0.5051, 0.4898], ["O", "1a", 0.7675, 0.2995, 0.2804], ["O", "1a", 0.77, 0.0803, 0.1007], ["O", "1a", 0.7911, 0.6814, 0.6998], ["O", "1a", 0.9286, 0.3742, 0.6543], ["O", "1a", 0.9406, 0.7604, 0.0723], ["O", "1a", 0.9495, 0.9718, 0.255], ["O", "1a", 0.9831, 0.5527, 0.8659]], "relaxed_in": "r²SCAN+U (U = 1.4 eV on Ti)", "starting_structure": "a measured one from the Crystallography Open Database"}, "values": {"refractive_index_at_long_wavelengths": 2.62, "electronic_permittivity": 6.84, "refractive_index_at_589_nm": 2.14, "refractive_index_at_589_nm_by_polarisation": {"at 34° from c": 1.99, "at 48° from b": 2.19, "at 32° from a": 2.24}, "birefringence_at_long_wavelengths": 0.439, "birefringence_at_589_nm": 0.247, "abbe_number": null, "onset_of_direct_absorption_at_1_per_μm_eV": 1.26, "onset_above_band_gap_eV": 0.11, "onset_of_direct_absorption_at_10_per_μm_eV": 1.49, "direct_absorption_at_589_nm_per_μm": 8.9, "efficiency_of_an_ideal_solar_cell_0.5_μm_thick_by_direct_absorption_percent": 28.4}, "ground_state": {"method": "r²SCAN+U", "program": "dft", "energy_above_hull_meV_per_atom": 6, "magnetic_order": "ferrimagnetic", "kind_of_order_is_decided_in_this_method": false}, "notes_on_the_results": {"notes": ["Every transition is moved up by 0.64 eV, which makes the least direct gap 1.26 eV, as in HSE06. The band gap in HSE06 is 1.16 eV, and without a phonon or the flip of a spin nothing is absorbed between the two.", "The transition across r²SCAN+U's least direct gap, at the zone-boundary point k = (0.5, 0, 0), is weak: its Kane energy 2|p|²/m is 0.01 eV, as a mean over polarisations. The first transition at that point whose mean Kane energy is 1 eV or more lies 3.04 eV higher.", "The polarisations' onsets lie close together: their spread, from where one reaches 1 per μm to where all do, is 0.06 eV.", "Up to 8 eV, the mean ε₂, smoothed, has peaks of 5.4 at 1.6 eV and 7.9 at 5.0 eV.", "Light of 589 nm lies above the direct gap, so the index there is the real part of a complex one, which we haven't tested and which can change fast with the wavelength. The mean index doesn't rise from 656 nm to 486, where it is 2.25 and 2.20, so it has no Abbe number.", "Sunlight (AM1.5G) offers 42.1 mA/cm² above the band gap of 1.16 eV, of which a film 500 nm thick on a mirror, with no reflection at its front, absorbs 35.8 by direct transitions. With only the radiative loss of a perfect absorber with that gap, a film's efficiency would be 28.4%. That is as uncertain as the absorption near the edge.", "The shift exceeds the gap that it corrects, so the strength of the absorption near the edge is uncertain. Where that absorption is strong, the index is uncertain too, even at long wavelengths. In a magnet one shift for all transitions is crude, and those within an ion's own shell, which colour many such crystals, are missing.", "The remaining notes are on the crystal's structure and ground state.", "The crystal's relaxation began in space group P-1 with 46 atoms in the primitive cell, and didn't keep that symmetry.", "The magnetic order is undecided, since the runs disagree on how the lowest states rank.", "Against the structure on which the magnetic orders were first compared, the lowest one's relaxation shifts atoms by up to 0.06 Å."]}, "run_times": {"this_property": ["HSE06 single point with band energies, 2 runs (46 atoms, 18 k-points, bands at 5 k-points, spin-polarised): 15 to 17 min each on 32 vCPUs.", "PBEsol+U single point, 2 runs (46 atoms, 6 k-points, spin-polarised): 31 to 88 s each on 4 vCPUs (AMD EPYC).", "PBEsol+U search for the lowest filling of the orbitals (46 atoms, 6 k-points, spin-polarised, light settings): 2.5 min on 4 vCPUs (AMD EPYC).", "r²SCAN+U single point with independent-particle optics, 2 runs (46 atoms, 224 k-points, spin-polarised): 12 min (1 k-point for the optics, 136 empty bands) and 2.3 h (196 empty bands) on 32 vCPUs (AMD EPYC).", "Together these used 99 vCPU-hours."]}}